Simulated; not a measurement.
{"formula": "Na3PdH5", "space_group": "P4/mbm", "property": "refractive index and optical absorption", "method": {"name": "r²SCAN by independent particles, moved to HSE06's gap, without excitons, local fields, phonons or spin–orbit coupling", "program": "dft", "known_error": "In our tests on 54 crystals with direct gaps over 1.2 eV, it missed the refractive index measured below the gap by 3% on average, while Abbe numbers were about a quarter too high, and absorption near the edge was often only half the measured."}, "notes": ["The onsets share the error of HSE06's gap. In our tests on nine compounds of Pd, Pt or Ir without moments, none an oxide, fluoride or chloride, HSE06 missed the measured gap by 0.3 eV on average, either way.", "The remaining notes are on the crystal's structure and ground state.", "The gap in r²SCAN is typically 20 to 30% too narrow, by our tests."], "values": {"refractive_index_at_long_wavelengths": 1.92, "electronic_permittivity": 3.67, "refractive_index_at_589_nm": 2.0, "refractive_index_at_589_nm_by_polarisation": {"across c": 1.99, "along c": 2.02}, "birefringence_at_long_wavelengths": 0.033, "birefringence_at_589_nm": 0.03, "abbe_number": 14, "onset_of_direct_absorption_at_1_per_μm_eV": 3.51, "onset_above_band_gap_eV": 0.1, "onset_of_direct_absorption_at_10_per_μm_eV": 4.41, "direct_absorption_at_589_nm_per_μm": 0, "efficiency_of_an_ideal_solar_cell_0.5_μm_thick_by_direct_absorption_percent": 1.1}, "structure": {"cell": {"a": 6.424, "c": 5.296}, "sites": [["Na", "2a", 0, 0, 0], ["Na", "4h", 0.179, 0.679, 0.5], ["Pd", "2d", 0, 0.5, 0], ["H", "2b", 0, 0, 0.5], ["H", "8k", 0.3719, 0.8719, 0.2163]], "relaxed_in": "r²SCAN", "starting_structure": "a guess, made by putting other elements into another crystal's structure, and relaxing or resizing it with learned potentials"}, "ground_state": {"method": "r²SCAN", "program": "dft", "energy_above_hull_meV_per_atom": 18, "magnetic_order": "none"}, "notes_on_the_results": {"notes": ["Every transition is moved up by 0.64 eV, which makes the least direct gap 3.42 eV, as in HSE06. That is also its band gap.", "The transition across r²SCAN's least direct gap, at Z, is weak: its Kane energy 2|p|²/m is 1.00 eV, as a mean over polarisations (1.5 across c and 0.00 along c). That is summed over the 2 transitions within about 0.03 eV of the lowest. The first transition at that point whose mean Kane energy is 1 eV or more lies 1.04 eV higher.", "Some polarisation reaches 1 per μm at 3.46 eV, and at 4.03 eV all of them do, a spread of 0.57 eV. By axis, it is first reached at 3.46 eV across c and 4.03 eV along c.", "Up to 10 eV, the mean ε₂, smoothed by 0.1 eV, has peaks of 7.9 at 4.9 eV, 4.8 at 6.3 eV and 2.9 at 8.3 eV."]}, "run_times": {"this_property": ["HSE06 single point with band energies (18 atoms, 54 k-points, bands at 4 k-points): 13 s on 16 vCPUs (Intel Xeon).", "r²SCAN single point with independent-particle optics (18 atoms, 72 k-points, 36-point k-mesh for the optics, 110 bands, k·p interpolation between the k-points): 59 s on 4 vCPUs (Intel Xeon).", "r²SCAN single point with independent-particle optics (18 atoms, 72 k-points, 1 k-point for the optics, 38 empty bands): 13 s on 4 vCPUs (Intel Xeon).", "Together these used 8.3 vCPU-minutes."]}}